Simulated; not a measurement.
{"formula": "BaNd2Mn2O7", "space_group": "I4/mmm", "property": "phonon spectrum", "method": {"name": "harmonic phonons by finite displacements in r²SCAN+U", "program": "Our DFT code for the forces and phonopy 4.13 for the interpolation, with our own scripts for the force constants and sums", "known_error": "In our tests of r²SCAN, 11 of 136 crystals with a measured structure had an imaginary mode, and in 7 crystals whose lowest mode was at 20i to 73i cm⁻¹, VASP's lay within 9 cm⁻¹ of it."}, "notes": ["The force constants are from frozen waves at 10 distinct wavevectors, on a superlattice that is at least 11 Å across.", "The k-mesh stands for a supercell 44 Å across, and not the 48 or more that we aim at in a metal, to keep within our limits on one calculation's memory and time.", "The electrons are smeared by 0.15 eV, which weakens any anomaly that comes from the Fermi surface.", "The zone's boundary is listed only where a wave doubles the cell.", "r²SCAN can invent an imaginary mode in a magnetic metal: in our test it gave a stable ferromagnet (hcp Co) a large one, in two programs.", "The k-points can move a metal's low modes far: in our tests a denser mesh raised one by half in one metal, and made a large imaginary one real in another.", "The dispersion's lines are in the reciprocal axes of the conventional cell, and run from Γ up to the wave that doubles the primitive cell. A point with * is interpolated, which is least sure for the lowest branches, and can make a real mode imaginary.", "A negative frequency is an imaginary one.", "Wavevectors q are in the reciprocal axes of the conventional cell.", "Our tests of these vibrations against measurement had no crystal with a partly filled 4f shell in the core.", "The remaining notes are on the crystal's structure and ground state.", "Nd is calculated as trivalent, with its 4f electrons held in the core, so their moment and levels are left out. Its PAW file is pslibrary's, regenerated with an added f projector that was set by agreement with VASP.", "r²SCAN+U can choose the wrong magnetic order, or give one to a crystal that really has none."], "caution": "Some of these results are doubtful; see the notes after them.", "values": {"has_imaginary_modes": true, "most_imaginary_frequency_cm-1": -102, "most_imaginary_at": "q = (1/2, 1/2, 0)", "highest_frequency_cm-1": 605, "optical_frequencies_at_gamma_cm-1": [63, 63, 80, 80, 80, 115, 115, 152, 162, 162, 184, 218, 218, 235, 258, 269, 269, 307, 307, 313, 321, 333, 382, 382, 382, 382, 475, 489, 507, 598, 598, 599, 599], "frequencies_at_zone_boundary_cm-1": {"q = (1/2, 1/2, 0)": [-102, -91, 27, 51, 104, 122, 122, 140, 154, 156, 165, 165, 209, 217, 222, 230, 255, 255, 257, 263, 282, 331, 338, 350, 361, 370, 371, 374, 382, 389, 398, 400, 432, 447, 500, 510], "q = (0, 0, 1)": [46, 46, 52, 52, 77, 83, 83, 84, 107, 107, 141, 158, 158, 200, 227, 227, 234, 247, 262, 262, 309, 309, 312, 323, 381, 381, 382, 382, 398, 460, 486, 509, 598, 598, 599, 599], "q = (1/2, 0, 1/2)": [48, 88, 89, 94, 102, 104, 109, 125, 141, 142, 169, 179, 195, 198, 239, 252, 258, 270, 298, 315, 322, 330, 332, 341, 344, 348, 358, 362, 381, 418, 425, 459, 505, 514, 589, 591]}, "dispersion_cm-1": {"(ζ, 0, 0)": {"ζ = 0": [0, 0, 0, 63, 63, 80, 80, 80, 115, 115, 152, 162, 162, 184, 218, 218, 235, 258, 269, 269, 307, 307, 313, 321, 333, 382, 382, 382, 382, 475, 489, 507, 598, 598, 599, 599], "ζ = 1/6*": [-37, 50, 50, 74, 77, 88, 94, 97, 125, 131, 144, 171, 177, 206, 225, 235, 242, 250, 270, 274, 308, 316, 323, 334, 337, 378, 380, 395, 403, 466, 477, 504, 558, 559, 600, 604], "ζ = 1/2": [47, 88, 89, 94, 102, 104, 113, 123, 137, 147, 169, 179, 185, 208, 238, 252, 258, 270, 298, 312, 325, 331, 332, 341, 344, 349, 358, 362, 381, 413, 431, 457, 505, 514, 589, 591], "ζ = 1": [46, 46, 52, 52, 77, 83, 83, 84, 107, 107, 141, 158, 158, 200, 227, 227, 234, 247, 262, 262, 309, 309, 312, 323, 381, 381, 382, 382, 398, 460, 486, 509, 598, 598, 599, 599]}, "(ζ, ζ, 0)": {"ζ = 0": [0, 0, 0, 63, 63, 80, 80, 80, 115, 115, 152, 162, 162, 184, 218, 218, 235, 258, 269, 269, 307, 307, 313, 321, 333, 382, 382, 382, 382, 475, 489, 507, 598, 598, 599, 599], "ζ = 1/4": [-34, -22, 63, 73, 92, 97, 115, 124, 126, 146, 152, 203, 215, 218, 239, 247, 255, 275, 278, 289, 301, 337, 343, 346, 348, 356, 370, 416, 421, 436, 494, 494, 497, 502, 531, 535], "ζ = 1/2": [-102, -91, 27, 51, 104, 122, 122, 140, 154, 156, 165, 165, 209, 217, 222, 230, 255, 255, 257, 263, 282, 331, 338, 350, 361, 370, 371, 374, 382, 389, 398, 400, 432, 447, 500, 510]}, "(0, 0, ζ)": {"ζ = 0": [0, 0, 0, 63, 63, 80, 80, 80, 115, 115, 152, 162, 162, 184, 218, 218, 235, 258, 269, 269, 307, 307, 313, 321, 333, 382, 382, 382, 382, 475, 489, 507, 598, 598, 599, 599], "ζ = 1/2": [28, 28, 46, 60, 60, 81, 81, 92, 112, 112, 148, 160, 160, 192, 223, 223, 233, 255, 266, 266, 308, 308, 313, 322, 363, 381, 381, 382, 382, 471, 487, 508, 598, 598, 599, 599], "ζ = 1": [46, 46, 52, 52, 77, 83, 83, 84, 107, 107, 141, 158, 158, 200, 227, 227, 234, 247, 262, 262, 309, 309, 312, 323, 381, 381, 382, 382, 398, 460, 486, 509, 598, 598, 599, 599]}}, "density_of_states": {"bin_width_cm-1": 40, "percent_of_modes": [1, 6, 11, 10, 5, 6, 12, 5, 10, 11, 5, 4, 6, 2, 3, 0], "percent_imaginary": 1.8}, "mean_frequency_cm-1": null, "zero_point_energy_meV_per_atom": null, "vibrational_entropy_J_per_K_mol_atoms": null, "isochoric_heat_capacity_J_per_K_mol_atoms": null}, "structure": {"cell": {"a": 3.91, "c": 20.527}, "sites": [["Ba", "2a", 0, 0, 0], ["Nd", "4e", 0, 0, 0.1819], ["Mn", "4e", 0, 0, 0.4005], ["O", "2b", 0, 0, 0.5], ["O", "4e", 0, 0, 0.2942], ["O", "8g", 0, 0.5, 0.1077]], "relaxed_in": "r²SCAN+U (U = 1.7 eV on Mn)", "starting_structure": "a calculated one from the Materials Project"}, "ground_state": {"method": "r²SCAN+U", "program": "our DFT code", "energy_above_hull_meV_per_atom": 6, "magnetic_order_without_4f_moments": "ferromagnetic", "kind_of_order_is_decided_in_this_method": false}, "notes_on_the_results": {"notes": ["The imaginary modes weren't calculated again with more k-points, although too few can make one where the bands are steep.", "There are imaginary modes at 5 of the 10 wavevectors that were calculated. The lowest calculated mode is 102i cm⁻¹ at q = (1/2, 1/2, 0). It has 67% of its kinetic energy on O and 32% on Nd, and moves the atoms mostly perpendicular to c. O moves furthest. So the crystal, as calculated, would distort at 0 K, unless zero-point motion prevents it. Heat can make such a structure stable, which harmonic phonons can't show.", "The sums over the modes don't count as values, since they need every mode to be real. With every imaginary mode, which is 1.8% of all, taken as a real one of the same size, the sums over the zone give a mean frequency of 276 cm⁻¹, a zero-point energy of 51.4 meV per atom, and at 298 K an entropy of 24.9 and a heat capacity of 21.0 J/(K·mol of atoms).", "It's calculated as a metal, without LO–TO splitting, so if the real crystal has a gap, the top of each band of modes may be too low.", "The forces are those of its calculated ferromagnetic order at 0 K.", "The remaining notes are on the crystal's structure and ground state.", "The magnetic order is undecided, since the lowest states are too close to rank with confidence.", "The Mn ions lie on a symmetry axis and, by a rough count from the net moment, may have their d level partly filled, and no run started from a Jahn–Teller distortion that alternates from ion to ion. So r²SCAN+U could have missed a gap that needs such a distortion, or an order of the orbitals or charges.", "The crystal comes out as a metal with its U, which suits insulators: a U favours moments, and an order of charges or orbitals that would open a gap can be missed."]}, "run_times": {"this_property": ["Our DFT code, r²SCAN+U single point, 76 runs (spin-polarised): from 28 s (12 atoms, 512 k-points) to 12 min (48 atoms, 128 k-points) on 16 vCPUs, summing to 5.7 h.", "phonopy, phonon spectrum and thermal properties from given force constants (12 atoms): 2 s on 4 vCPUs (AMD EPYC).", "phonopy, phonon density of states from given force constants (12 atoms): 2 s on 4 vCPUs (AMD EPYC).", "phonopy, phonon dispersion from given force constants (12 atoms): 2 s on 4 vCPUs (AMD EPYC).", "Together these used 91 vCPU-hours."]}}